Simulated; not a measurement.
{"formula": "LiH", "space_group": "Fm-3m", "property": "sound speeds, the Debye temperature, and rough estimates of the thermal conductivity", "method": {"name": "Christoffel's equation for sound, starting from the crystal as relaxed in r²SCAN+rVV10", "program": "dft", "run_in": "r²SCAN+rVV10", "by_quantity": ["Debye temperature, longitudinal speed of sound, transverse speed of sound: r²SCAN+rVV10, from the elastic constants"], "in_general": "The elastic constants, from strained cells in the ground state's own method, give the speeds and the Debye temperature. Cahill's model gives the conductivity of a glass, and Slack's formula a rough one for the crystal, with no scattering calculated and the anharmonicity guessed from Poisson's ratio. In our test on 51 measured crystals, with r²SCAN's elastic constants, Slack's was typically off by a factor of 2.6, either way. The ground state's own program gives the stresses. Our own scripts fit the elastic constants to them, and apply the published formulas."}, "structure": {"cell": {"a": 3.998}, "sites": [["Li", "4a", 0, 0, 0], ["H", "4b", 0.5, 0.5, 0.5]], "relaxed_in": "r²SCAN+rVV10", "starting_structure": "a measured one, of the deuterated compound, from the Crystallography Open Database"}, "values": {"longitudinal_sound_speed_of_a_polycrystal_in_km/s": 10.82, "shear_sound_speed_of_a_polycrystal_in_km/s": 7.39, "Debye_mean_of_the_sound_speeds_in_km/s": 8.02, "highest_sound_speed_in_any_direction_in_km/s": 11.31, "lowest_sound_speed_in_any_direction_in_km/s": 6.66, "acoustic_impedance_of_a_polycrystal_in_MRayl": 8.9, "Debye_temperature_from_the_elastic_constants_in_K": 1195, "least_lattice_thermal_conductivity_at_300_K_by_Cahill's_model_in_W/(m_K)": 1.89, "lattice_thermal_conductivity_at_300_K_by_Slack's_formula_in_W/(m_K)": 125.2}, "notes_on_the_results": {"notes": ["Sound, from the elastic constants by the DFT code's r²SCAN+rVV10: in a polycrystal 10.82 km/s lengthwise and 7.39 in shear, from a bulk modulus of 36.6 GPa, a shear modulus of 45.1 GPa and a density of 0.83 g/cm³. Its acoustic impedance is 8.9 MRayl.", "The three waves' speeds in km/s are 10.17, 7.92 and 7.92 along a. Over all directions they range from 6.66 to 11.31.", "Debye temperature: 1195 K, from a mean speed of 8.02 km/s, which is over the single crystal's directions and weights the slowest waves most.", "Cahill's model gives 1.89 W/(m K) at 300 K for the conductivity that its lattice would have as a glass, which is roughly the least that it could have.", "Slack's formula gives 130 W/(m K) at 300 K, for 2 atoms in the primitive cell and a Grüneisen parameter of 0.88, which is only guessed from Poisson's ratio, 0.06. No scattering of phonons was calculated."]}, "run_times": {"this_calculation": ["r²SCAN+rVV10 relaxation in a fixed cell for the elastic constants, 2 runs (2 atoms, 10×10×10 k-mesh, 1 step): 2 s each on 4 vCPUs (Intel Xeon)."]}}